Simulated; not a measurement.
{"material": "amorphous SiO₂/largely crystalline HfO₂ with an oxide layer of 75% U and 25% Al", "family": "dipole layers between amorphous silica and largely crystalline hafnia", "design": {"dopant": "U", "codopant": "Al", "share": 25}, "added_cations_1e14_per_cm2": {"Al": 1.81, "U": 5.44}, "method": "Learned potentials made this structure. NEP89 quenched the two films, and PET-MAD relaxed them, and then, with every mass set to 25 u, melted the middle of the stack at 5000 K, held it at 3200 K for 4.5 ps, cooled it to 1400 K in 9 ps and then to 100 K, and relaxed it. r²SCAN at 500 eV (PAW, Γ point, dipole correction) then relaxed it for up to 12 steps, towards 0.12 eV/Å. Atoms tagged 0 stayed where the potentials put them, and those tagged 2 moved as one body. The undoped stacks' and crystalline oxides' values were calculated beforehand in the DFT code, with the same PAW files. A threshold shift is the vacuum step of a blank, which is the same stack with a layer of HfO₂, less this stack's.", "check_against_measurements": "This method missed its check: for six elements, differences between mean shifts were 0.32 V off, where 0.25 was allowed and predicting no change gives 0.44. That supports a large change's direction, and not its size. The other quantities are unchecked. Measured with Al alone, in other stacks: +40 mV for each 10¹⁴/cm² (Suarez-Segovia et al., IEEE Electron Device Letters), and +0.12 V for 0.56 nm of its oxide (Zheng et al., IEEE Transactions on Electron Devices, 2022). No measured shift was compared for U.", "limits": "There is no silicon channel, gate metal or fixed charge, and the layer was put at the interface by hand. The potentials have no explicit long-range electrostatics. PET-MAD's energies favour large dipoles more than r²SCAN's do, so it probably exaggerates differences between layers. The slab's free faces can set its gap. The melt's height is fixed by an assumed volume for each oxide, which the added thickness mostly repeats.", "note": "This is one small glass. Its step scatters from glass to glass by 0.6 to 1.2 V, depending on the layer, so only the mean of many is a prediction. A state's shares are as the DFT code divides it among the atoms, and another division would give other shares.", "zero_of_the_shifts": "The blank only adds HfO₂ to HfO₂, which should shift nothing, yet its vacuum step lies 0.26 ± 0.05 V from that of the stack with no layer, for an unknown cause. So the zero of these shifts is unsure by about that much, and those from the blank were mostly more negative than the measured ones. This layer's mean shift is negative from the blank and positive from the stack with no layer, so the calculation doesn't show which way it moves a threshold.", "threshold_shift_of_all_cells_V": {"mean": -0.113, "standard_error": 0.063, "cells": 118, "mean_from_the_stack_with_no_layer": 0.161}, "r2SCAN": {"vacuum_step_hafnia_less_silica_eV": -1.514, "slab_gap_eV": 1.643, "highest_filled_state_shares": {"O": 0.95, "Si": 0.0, "Hf": 0.05, "U": 0.0, "Al": 0.0}, "lowest_empty_state_shares": {"O": 0.1, "Si": 0.0, "Hf": 0.0, "U": 0.89, "Al": 0.0}, "threshold_shift_V": 0.284, "largest_force_left_eV_per_angstrom": 0.101, "dopants": {"Al": {"effective_coordination_number": 4.35, "oxygen_bond_angstrom": 1.79, "share_of_its_oxygens_on_Si": 0.25, "share_of_its_oxygens_on_Hf": 0.62}, "U": {"effective_coordination_number": 4.66, "oxygen_bond_angstrom": 2.038, "share_of_its_oxygens_on_Si": 0.18, "share_of_its_oxygens_on_Hf": 0.64}}, "Si_O_Si_bridges": 43, "oxygens_on_one_Si": 10, "O_O_bonds": 0}, "structure_from_the_learned_potentials": {"cell_angstrom": [10.5, 10.5, 30.0], "elements": "O Si O O Si Si O O O O O Si O Si O Si O O Si O O O O Si Si O Si O Si O Si O O O Si Si O O Si O O O Si O Si O Si Si Si O O O Si Si O O O Si O O O O O O O Si O O O O O O O O O Hf Hf O O O O O O O O Hf O O O O O O O Hf O O O O O O Hf Hf O O O O Hf O Hf Hf O O O Hf Hf O O O O Hf O O O Hf O Hf O O O Hf Hf Hf O Hf O Hf O Hf Hf Hf Hf O O Hf O O O O O O O U Al U O Al O O O O U U U O O O U O O O O O O", "tags": "10000011001001100010110110111100101010111001000100110000111000100000101021221112222212211222121221111221111112211112122111212222222222111122111111111111111111111111111111111", "positions_angstrom": [[8.377, 9.49, 9.711], [5.124, 1.172, 6.313], [5.323, 3.706, 8.651], [8.865, 1.651, 6.016], [7.66, 2.62, 6.535], [10.136, 1.412, 6.986], [8.929, 5.367, 11.695], [4.01, 0.379, 10.312], [8.237, 4.099, 6.283], [4.528, 6.225, 8.657], [9.337, 1.797, 14.517], [8.641, 9.618, 8.143], [7.549, 8.554, 5.292], [3.471, 0.959, 13.474], [3.666, 3.167, 11.859], [0.167, 6.698, 8.677], [8.772, 8.165, 7.441], [3.753, 8.69, 9.118], [2.913, 10.007, 9.522], [9.89, 0.076, 7.865], [1.163, 3.441, 10.289], [10.453, 7.129, 12.797], [0.75, 8.021, 7.881], [9.454, 6.881, 11.583], [0.948, 0.391, 11.595], [2.434, 0.303, 8.177], [7.28, 8.72, 10.633], [8.132, 7.827, 11.646], [2.392, 4.027, 11.208], [3.276, 4.695, 10.042], [5.025, 7.752, 8.702], [9.002, 6.321, 5.473], [6.159, 1.75, 10.378], [10.246, 2.674, 8.015], [8.086, 4.05, 11.369], [6.013, 2.256, 8.848], [2.154, 1.07, 12.503], [3.163, 4.462, 7.254], [10.36, 2.67, 9.725], [0.035, 10.234, 15.388], [6.342, 9.806, 11.364], [3.552, 1.296, 5.933], [1.809, 5.321, 6.952], [3.435, 10.044, 14.27], [9.44, 5.14, 6.501], [1.423, 5.681, 8.505], [2.34, 0.419, 6.567], [9.588, 0.244, 14.124], [8.935, 7.883, 5.833], [7.305, 10.165, 7.419], [1.704, 9.799, 10.604], [5.575, 7.673, 13.733], [4.047, 4.688, 8.646], [1.264, 8.144, 6.332], [5.156, 1.198, 7.951], [0.493, 4.634, 6.231], [6.264, 7.854, 9.727], [5.361, 0.544, 11.138], [8.941, 3.306, 10.204], [9.471, 5.82, 7.979], [0.996, 1.225, 6.161], [10.416, 8.448, 5.428], [10.354, 10.433, 12.706], [2.024, 6.709, 6.085], [6.22, 2.295, 5.823], [6.49, 9.203, 6.37], [7.465, 2.416, 8.139], [5.609, 8.139, 7.226], [10.233, 7.091, 10.158], [2.268, 9.375, 6.045], [0.089, 1.248, 10.494], [5.518, 10.246, 5.636], [4.434, 4.938, 24.658], [0.464, 5.159, 21.03], [6.918, 10.186, 22.891], [8.393, 3.187, 24.278], [0.52, 6.871, 19.829], [5.685, 2.77, 17.224], [1.659, 4.608, 18.721], [1.668, 3.184, 22.892], [4.436, 8.436, 24.655], [6.915, 3.188, 22.895], [9.64, 3.195, 22.69], [4.436, 1.436, 24.655], [2.204, 9.634, 16.904], [5.803, 4.938, 23.185], [4.393, 10.189, 22.698], [8.388, 9.223, 16.854], [8.352, 3.718, 16.749], [1.668, 6.683, 22.894], [1.994, 1.432, 24.705], [9.688, 1.439, 24.644], [5.911, 6.935, 19.159], [0.555, 4.934, 23.177], [5.533, 1.537, 21.007], [7.248, 8.438, 24.706], [1.993, 4.931, 24.707], [3.113, 4.534, 20.999], [0.606, 8.499, 21.028], [9.326, 8.206, 19.233], [4.65, 3.372, 20.409], [0.558, 8.433, 23.175], [4.39, 6.689, 22.7], [5.698, 4.955, 21.167], [5.304, 8.331, 21.136], [6.867, 5.09, 14.297], [6.533, 4.345, 17.802], [2.765, 6.851, 19.621], [8.286, 3.466, 14.682], [0.558, 1.433, 23.174], [7.249, 1.436, 24.705], [7.386, 6.279, 17.165], [3.739, 7.486, 16.514], [5.047, 10.157, 20.415], [1.486, 3.464, 20.444], [1.994, 8.435, 24.706], [6.48, 4.387, 11.222], [6.917, 6.686, 22.896], [1.671, 10.184, 22.889], [4.1, 9.532, 16.037], [6.059, 8.402, 16.198], [6.339, 2.658, 14.659], [9.686, 4.939, 24.651], [3.033, 5.948, 17.688], [9.688, 8.435, 24.646], [8.394, 6.685, 24.279], [4.388, 3.192, 22.7], [9.641, 6.688, 22.69], [7.246, 4.936, 24.708], [3.139, 3.183, 24.284], [8.394, 10.185, 24.276], [5.805, 1.436, 23.184], [9.644, 10.187, 22.69], [3.14, 10.183, 24.282], [8.451, 0.858, 20.403], [8.566, 2.753, 20.651], [1.156, 7.397, 17.958], [4.466, 6.464, 20.593], [3.14, 6.683, 24.284], [5.806, 8.437, 23.183], [2.378, 0.825, 18.217], [10.025, 3.182, 19.446], [4.552, 4.82, 18.842], [10.106, 10.217, 20.42], [0.06, 7.485, 15.606], [1.769, 5.206, 16.253], [7.105, 3.533, 19.572], [4.93, 5.209, 16.416], [7.933, 3.11, 12.678], [6.413, 9.634, 18.977], [1.714, 4.811, 12.436], [7.256, 7.985, 18.176], [7.197, 9.673, 15.542], [0.241, 8.903, 16.896], [4.92, 1.024, 12.614], [5.105, 1.863, 15.845], [0.6, 1.447, 21.053], [2.518, 6.988, 14.097], [3.851, 2.178, 14.493], [0.966, 2.441, 17.208], [5.446, 3.554, 12.937], [1.05, 5.942, 14.195], [0.029, 4.082, 17.425], [2.98, 2.33, 19.554], [9.807, 5.609, 18.257], [3.834, 0.941, 16.883], [5.369, 6.466, 15.04], [5.831, 0.247, 15.653], [0.47, 10.45, 18.608], [4.384, 4.995, 13.667], [3.404, 10.148, 19.447], [10.047, 4.707, 14.682], [8.208, 9.918, 14.179]]}, "structure_after_r2SCAN": {"cell_angstrom": [10.5, 10.5, 30.0], "elements": "O Si O O Si Si O O O O O Si O Si O Si O O Si O O O O Si Si O Si O Si O Si O O O Si Si O O Si O O O Si O Si O Si Si Si O O O Si Si O O O Si O O O O O O O Si O O O O O O O O O Hf Hf O O O O O O O O Hf O O O O O O O Hf O O O O O O Hf Hf O O O O Hf O Hf Hf O O O Hf Hf O O O O Hf O O O Hf O Hf O O O Hf Hf Hf O Hf O Hf O Hf Hf Hf Hf O O Hf O O O O O O O U Al U O Al O O O O U U U O O O U O O O O O O", "tags": "10000011001001100010110110111100101010111001000100110000111000100000101021221112222212211222121221111221111112211112122111212222222222111122111111111111111111111111111111111", "positions_angstrom": [[8.379, 9.492, 9.714], [5.124, 1.172, 6.313], [5.323, 3.706, 8.651], [8.865, 1.651, 6.016], [7.66, 2.62, 6.535], [10.136, 1.412, 6.986], [8.924, 5.366, 11.723], [4.003, 0.386, 10.299], [8.237, 4.099, 6.283], [4.528, 6.225, 8.657], [9.362, 1.702, 14.423], [8.641, 9.618, 8.143], [7.549, 8.554, 5.292], [3.438, 0.966, 13.398], [3.688, 3.128, 11.783], [0.167, 6.698, 8.677], [8.772, 8.165, 7.441], [3.753, 8.69, 9.118], [2.918, 10.004, 9.503], [9.89, 0.076, 7.865], [1.229, 3.362, 10.217], [10.459, 7.115, 12.788], [0.75, 8.021, 7.881], [9.445, 6.879, 11.571], [0.938, 0.374, 11.529], [2.434, 0.303, 8.177], [7.28, 8.716, 10.621], [8.131, 7.824, 11.64], [2.402, 3.984, 11.152], [3.281, 4.724, 10.043], [5.025, 7.752, 8.702], [9.002, 6.321, 5.473], [6.159, 1.748, 10.379], [10.246, 2.674, 8.015], [8.116, 4.05, 11.307], [6.013, 2.256, 8.848], [2.118, 1.105, 12.437], [3.163, 4.462, 7.254], [10.379, 2.656, 9.689], [-0.028, 10.06, 15.252], [6.338, 9.798, 11.352], [3.552, 1.296, 5.933], [1.809, 5.321, 6.952], [3.391, 10.028, 14.152], [9.44, 5.14, 6.501], [1.423, 5.681, 8.505], [2.34, 0.419, 6.567], [9.571, 0.145, 14.003], [8.935, 7.883, 5.833], [7.305, 10.165, 7.419], [1.7, 9.785, 10.565], [5.384, 7.552, 13.453], [4.047, 4.688, 8.646], [1.264, 8.144, 6.332], [5.156, 1.198, 7.951], [0.493, 4.634, 6.231], [6.268, 7.841, 9.726], [5.358, 0.529, 11.115], [9.0, 3.373, 10.144], [9.471, 5.82, 7.979], [0.996, 1.225, 6.161], [10.416, 8.448, 5.428], [10.367, 10.345, 12.615], [2.024, 6.709, 6.085], [6.22, 2.295, 5.823], [6.49, 9.203, 6.37], [7.465, 2.416, 8.139], [5.609, 8.139, 7.226], [10.229, 7.085, 10.16], [2.268, 9.375, 6.045], [0.046, 1.238, 10.47], [5.518, 10.246, 5.636], [4.452, 4.692, 24.387], [0.499, 4.925, 20.812], [6.936, 9.941, 22.619], [8.411, 2.941, 24.006], [0.633, 6.608, 19.619], [5.61, 2.778, 17.112], [1.605, 4.528, 18.537], [1.686, 2.938, 22.62], [4.454, 8.19, 24.384], [6.933, 2.942, 22.624], [9.658, 2.95, 22.419], [4.454, 1.191, 24.384], [2.153, 9.524, 16.715], [5.821, 4.692, 22.914], [4.411, 9.943, 22.427], [8.292, 9.156, 16.622], [8.338, 3.633, 16.612], [1.686, 6.438, 22.623], [2.011, 1.186, 24.434], [9.706, 1.193, 24.372], [6.266, 6.531, 18.956], [0.572, 4.688, 22.906], [5.52, 1.296, 20.718], [7.266, 8.192, 24.435], [2.011, 4.686, 24.436], [3.138, 4.297, 20.763], [0.559, 8.266, 20.759], [9.362, 8.16, 18.83], [4.668, 3.145, 20.129], [0.576, 8.187, 22.903], [4.407, 6.443, 22.428], [5.721, 4.706, 20.916], [5.349, 8.093, 20.833], [6.713, 4.964, 13.95], [6.503, 4.364, 17.646], [2.799, 6.686, 19.48], [8.292, 3.332, 14.538], [0.576, 1.187, 22.902], [7.266, 1.19, 24.434], [7.345, 6.183, 16.701], [3.768, 7.437, 16.433], [4.955, 9.928, 20.18], [1.51, 3.244, 20.245], [2.011, 8.189, 24.434], [6.511, 4.367, 11.148], [6.935, 6.441, 22.624], [1.688, 9.938, 22.617], [4.071, 9.487, 15.896], [6.03, 8.304, 15.864], [6.349, 2.585, 14.562], [9.704, 4.693, 24.38], [3.01, 5.85, 17.484], [9.706, 8.19, 24.375], [8.412, 6.439, 24.007], [4.406, 2.946, 22.429], [9.659, 6.442, 22.418], [7.264, 4.691, 24.437], [3.157, 2.937, 24.013], [8.412, 9.939, 24.004], [5.823, 1.19, 22.912], [9.662, 9.942, 22.418], [3.158, 9.937, 24.01], [8.438, 0.681, 20.182], [8.5, 2.574, 20.439], [1.239, 7.212, 17.753], [4.549, 6.239, 20.338], [3.158, 6.437, 24.013], [5.824, 8.191, 22.912], [2.3, 0.707, 18.012], [9.994, 3.023, 19.264], [4.529, 4.762, 18.642], [10.072, 10.01, 20.188], [-0.055, 7.344, 15.541], [1.745, 5.093, 16.063], [7.082, 3.37, 19.333], [4.849, 5.154, 16.215], [7.972, 3.02, 12.548], [6.194, 9.344, 18.618], [1.68, 4.754, 12.363], [7.269, 7.82, 17.846], [7.124, 9.631, 15.303], [0.188, 8.76, 16.81], [4.908, 1.011, 12.587], [5.078, 1.833, 15.745], [0.654, 1.193, 20.769], [2.51, 6.902, 14.091], [3.811, 2.177, 14.426], [0.904, 2.342, 17.05], [5.462, 3.546, 12.833], [1.015, 5.847, 14.117], [-0.047, 3.972, 17.295], [2.981, 2.2, 19.264], [9.735, 5.507, 18.174], [3.796, 0.864, 16.744], [5.207, 6.412, 14.813], [5.793, 0.209, 15.537], [0.394, 10.329, 18.347], [4.259, 4.898, 13.554], [3.288, 10.012, 19.272], [9.993, 4.607, 14.598], [8.149, 9.899, 13.97]]}, "run_times": ["melt and quench of 2 cells with the learned potential PET-MAD, 64 runs (173 atoms): 2,999 to 6,741 s each on 4 vCPUs (AMD EPYC, Intel Xeon).", "r²SCAN relaxation, 126 runs (173 atoms): 633 to 6,068 s each on 16 vCPUs (AMD EPYC, Intel Xeon).", "HSE06 single point, 4 runs (173 atoms): 687 to 966 s each on 16 vCPUs (AMD EPYC, Intel Xeon)."]}